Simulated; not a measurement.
{"formula": "ZnMn11O16", "space_group": "C222", "property": "band gap and magnetic moments under pressure", "method": {"name": "r²SCAN+U (U = 1.7 eV on Mn), from cells of slightly less and more volume with the shape and atoms relaxed, at 0 K", "program": "dft", "known_error": "In our tests of r²SCAN on nine mostly stiff crystals without moments, the gap's dE/d ln V was on average 1.0 eV from the measured one and its dE/dP 7 meV per GPa, though a soft crystal's error per GPa can be many times that, and those tests say nothing of a magnet's slopes."}, "notes": ["The remaining notes are on the crystal's structure and ground state.", "In our tests on oxides, the gap in r²SCAN with a U missed measured ones by 0.5 eV on average, and was about as often too wide as too narrow.", "r²SCAN+U can choose the wrong magnetic order, or give one to a crystal that really has none."], "caution": "The crystal's structure or ground state is in some doubt; see the notes after the results.", "values": {"gap_slope_with_pressure_meV_per_GPa": -16.4, "gap_slope_with_log_volume_eV": 2.34, "least_direct_gap_slope_with_log_volume_eV": null, "log_moment_slope_with_log_volume": 0.19, "hydrostatic_bulk_modulus_GPa": 143}, "structure": {"cell": {"a": 8.116, "b": 9.427, "c": 8.193}, "sites": [["Zn", "2a", 0, 0, 0], ["Mn", "2c", 0.5, 0, 0.5], ["Mn", "4k", 0.25, 0.25, 0.7502], ["Mn", "8l", 0.1239, 0.1241, 0.3731], ["Mn", "8l", 0.1264, 0.3757, 0.1234], ["O", "8l", 0.1107, 0.3832, 0.8884], ["O", "8l", 0.1123, 0.117, 0.6097], ["O", "8l", 0.1355, 0.1291, 0.1356], ["O", "8l", 0.1393, 0.3669, 0.359]], "relaxed_in": "r²SCAN+U (U = 1.7 eV on Mn)", "starting_structure": "a calculated one from the Materials Project"}, "ground_state": {"method": "r²SCAN+U", "program": "dft", "energy_above_hull_meV_per_atom": 0, "band_gap_eV": 1.4, "magnetic_order": "ferrimagnetic", "kind_of_order_is_decided_in_this_method": false}, "notes_on_the_results": {"notes": ["With 2% less and more volume (steps of 0.02 in ln V), and the shape and atoms relaxed, in the same magnetic order, the pressure changes by +3.02 and −2.69 GPa, which is a bulk modulus of 143 GPa. Each 1% of volume changes a by 0.27%, b by 0.55% and c by 0.18%.", "The r²SCAN+U gap changes by −47 meV when squeezed and by +46 meV when stretched, so dE/d ln V is 2.34 eV and dE/dP is −16.4 meV per GPa.", "The least direct gap is given no slope, since the cell folds the bands of a smaller one.", "The integral of the spin density's size, which is 1.68 μB per atom, changes by −0.38% when squeezed and by +0.37% when stretched, so d ln m/d ln V is 0.19. The net moment doesn't change.", "The remaining notes are on the crystal's structure and ground state.", "The magnetic order is undecided, since the lowest states are too close to rank with confidence.", "The gap depends on the order: in r²SCAN+U and on the same k-points, another state, with opposed spins and no net moment, has a gap that is 0.22 eV wider.", "In its magnetic order, a distortion shifts atoms by up to 0.02 Å, which is averaged out in the structure that is given."]}, "run_times": {"this_property": ["r²SCAN+U relaxation in a fixed cell, 7 runs (28 atoms, 128 k-points, spin-polarised): from 64 s (2 steps) to 2.6 min (5 steps) on 16 vCPUs (AMD EPYC), summing to 13 min.", "r²SCAN+U single point with band energies, 3 runs (28 atoms, 128 k-points, spin-polarised): from 55 s (bands at 54 k-points) to 68 s (bands at 47 k-points) on 16 vCPUs (AMD EPYC), summing to 3.0 min.", "Together these used 4.4 vCPU-hours."]}}